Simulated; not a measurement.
{"formula": "Ti4N3", "space_group": "Cmmm", "property": "phonon spectrum", "method": {"name": "harmonic phonons by finite displacements in r²SCAN", "program": "The DFT code for the forces and phonopy 4.13 for the interpolation, with our own scripts for the force constants and sums", "known_error": "In our tests on crystals that r²SCAN makes metals without moments, the entropy at 298 K was typically 2% from the measured one and at worst 13% too low (13 crystals), the highest optical frequency at Γ, without any longitudinal shift, typically 4% and at worst 14% (14), and the zone's boundary wasn't tested."}, "notes": ["The force constants are from frozen waves at 8 distinct wavevectors, on a superlattice that is at least 11 Å across.", "The electrons are smeared by 0.15 eV, which weakens any anomaly that comes from the Fermi surface.", "The sums over the modes are given whether or not the crystal survives to each temperature, and leave out anharmonicity, thermal expansion and the electrons' part.", "The k-points can move a metal's low modes far: in our tests a denser mesh raised one by half in one metal, and made a large imaginary one real in another.", "An instability that the Fermi surface causes between the calculated wavevectors could be missed, as could a weak one to a uniform strain.", "The Debye temperature is that of a Debye spectrum with the same mean frequency, and can lie far from the usual one, which rests on the sound waves.", "The dispersion's lines are in the reciprocal axes of the conventional cell, and run from Γ up to the wave that doubles the primitive cell. A point with * is interpolated, which is least sure for the lowest branches, and can make a real mode imaginary.", "Wavevectors q are in the reciprocal axes of the conventional cell. After ≡ comes the shortest equivalent one."], "values": {"has_imaginary_modes": false, "highest_frequency_cm-1": 637, "optical_frequencies_at_gamma_cm-1": [221, 221, 245, 253, 278, 283, 303, 356, 390, 491, 503, 540, 549, 558, 598, 614, 626, 630], "frequencies_at_zone_boundary_cm-1": {"q = (1/2, 1/2, 0)": [112, 138, 194, 196, 231, 256, 257, 263, 263, 306, 326, 338, 486, 489, 543, 553, 554, 591, 594, 623, 630], "q = (1, 0, 0) ≡ (0, 1, 0)": [170, 192, 193, 195, 226, 230, 239, 251, 256, 306, 312, 329, 497, 499, 545, 548, 560, 564, 615, 616, 625], "q = (0, 0, 1/2)": [194, 227, 232, 256, 257, 274, 294, 298, 303, 318, 323, 331, 499, 518, 559, 577, 578, 582, 590, 614, 637], "q = (1, 0, 1/2)": [221, 227, 242, 245, 252, 267, 272, 292, 305, 312, 338, 392, 489, 497, 554, 576, 587, 592, 596, 602, 620], "q = (1/2, 1/2, 1/2)": [227, 238, 251, 253, 257, 262, 263, 282, 286, 330, 331, 356, 487, 499, 565, 573, 576, 600, 606, 611, 612]}, "dispersion_cm-1": {"(ζ, 0, 0)": {"ζ = 0": [0, 0, 0, 221, 221, 245, 253, 278, 283, 303, 356, 390, 491, 503, 540, 549, 558, 598, 614, 626, 630], "ζ = 1/4*": [63, 69, 107, 213, 220, 233, 246, 277, 283, 301, 348, 379, 489, 502, 540, 548, 556, 598, 603, 624, 628], "ζ = 1/2*": [121, 138, 173, 197, 215, 233, 237, 262, 288, 297, 335, 349, 486, 498, 544, 546, 551, 577, 602, 618, 627], "ζ = 3/4*": [169, 181, 185, 202, 202, 224, 245, 249, 287, 310, 316, 323, 493, 496, 545, 548, 554, 565, 615, 616, 620], "ζ = 1": [170, 192, 193, 195, 226, 230, 239, 251, 256, 306, 312, 329, 497, 499, 545, 548, 560, 564, 615, 616, 625]}, "(0, ζ, 0)": {"ζ = 0": [0, 0, 0, 221, 221, 245, 253, 278, 283, 303, 356, 390, 491, 503, 540, 549, 558, 598, 614, 626, 630], "ζ = 1/4*": [57, 59, 90, 223, 229, 244, 251, 273, 281, 304, 351, 380, 491, 500, 542, 553, 559, 595, 617, 626, 630], "ζ = 1/2*": [106, 109, 166, 224, 234, 243, 244, 265, 269, 306, 338, 357, 491, 495, 545, 557, 558, 584, 620, 623, 630], "ζ = 3/4*": [146, 152, 213, 217, 220, 235, 243, 246, 262, 307, 322, 336, 494, 497, 546, 551, 560, 571, 618, 618, 627], "ζ = 1": [170, 192, 193, 195, 226, 230, 239, 251, 256, 306, 312, 329, 497, 499, 545, 548, 560, 564, 615, 616, 625]}, "(0, 0, ζ)": {"ζ = 0": [0, 0, 0, 221, 221, 245, 253, 278, 283, 303, 356, 390, 491, 503, 540, 549, 558, 598, 614, 626, 630], "ζ = 1/8*": [66, 66, 120, 228, 230, 244, 245, 277, 289, 303, 350, 382, 496, 502, 542, 546, 564, 606, 609, 619, 625], "ζ = 1/4*": [124, 133, 220, 236, 247, 248, 252, 272, 300, 300, 341, 363, 499, 506, 545, 550, 572, 596, 605, 617, 621], "ζ = 3/8*": [171, 196, 233, 253, 265, 271, 278, 280, 296, 314, 335, 339, 498, 515, 553, 565, 577, 585, 595, 614, 633], "ζ = 1/2": [194, 227, 232, 256, 257, 274, 294, 298, 303, 318, 323, 331, 499, 518, 559, 577, 578, 582, 590, 614, 637]}}, "density_of_states": {"bin_width_cm-1": 40, "percent_of_modes": [0, 0, 1, 2, 5, 13, 16, 10, 9, 1, 0, 0, 10, 9, 11, 14]}, "mean_frequency_cm-1": 390, "mean_frequency_by_element_cm-1": {"Ti": 275, "N": 543}, "debye_temperature_of_the_mean_frequency_K": 747, "widest_gap_cm-1": 94, "branch_groups": [{"branches": 12, "range_cm-1": [0, 392], "kinetic_energy_percent": {"Ti": 95}}, {"branches": 2, "range_cm-1": [486, 518], "kinetic_energy_percent": {"N": 88, "Ti": 12}}, {"branches": 7, "range_cm-1": [540, 637], "kinetic_energy_percent": {"N": 94}}], "zero_point_energy_meV_per_atom": 72.4, "vibrational_free_energy_meV_per_atom": {"50 K": 72, "100 K": 72, "200 K": 66, "298 K": 54, "600 K": -19, "1000 K": -171}, "vibrational_entropy_J_per_K_mol_atoms": {"50 K": 0.3, "100 K": 2.3, "200 K": 8.9, "298 K": 15.4, "600 K": 30.1, "1000 K": 42.2}, "isochoric_heat_capacity_J_per_K_mol_atoms": {"50 K": 1.0, "100 K": 5.6, "200 K": 13.9, "298 K": 18.4, "600 K": 23.0, "1000 K": 24.2}, "isochoric_specific_heat_at_298_K_J_per_g_K": 0.553, "mean_on_site_force_constant_N_per_m": {"Ti": 235, "N": 251}, "rms_displacement_along_one_axis_at_298_K_Å": {"Ti": 0.056, "N": 0.06}, "rms_displacement_along_one_axis_at_0_K_Å": {"Ti": 0.038, "N": 0.049}, "rms_displacement_by_axis_at_298_K_Å": {"Ti": {"a": 0.057, "b": 0.055, "c": 0.056}, "N": {"a": 0.061, "b": 0.06, "c": 0.058}}}, "structure": {"cell": {"a": 5.959, "b": 8.399, "c": 2.999}, "sites": [["Ti", "4g", 0.2607, 0, 0], ["Ti", "4j", 0, 0.2551, 0.5], ["N", "2c", 0.5, 0, 0.5], ["N", "4e", 0.25, 0.25, 0]], "relaxed_in": "r²SCAN", "starting_structure": "a calculated one from the Alexandria database"}, "ground_state": {"method": "r²SCAN", "program": "dft", "energy_above_hull_meV_per_atom": 14, "magnetic_order": "none"}, "notes_on_the_results": {"notes": ["The zone's boundary is listed only where a wave doubles the cell. The softest mode there has 88% of its kinetic energy on Ti and 12% on N."]}, "run_times": {"this_property": ["r²SCAN single point (7 atoms, 1,152 k-points): 20 s on 4 vCPUs (Intel Xeon).", "r²SCAN single point, 49 runs: from 12 s (7 atoms, 1,152 k-points) to 2.4 min (28 atoms, 288 k-points) on 16 vCPUs, summing to 35 min.", "phonopy, phonon spectrum and thermal properties from given force constants (7 atoms): 1 s on 4 vCPUs (Intel Xeon).", "phonopy, phonon density of states from given force constants (7 atoms): 2 s on 4 vCPUs (Intel Xeon).", "phonopy, phonon dispersion from given force constants (7 atoms): 2 s on 4 vCPUs (Intel Xeon).", "Together these used 9.3 vCPU-hours."]}}